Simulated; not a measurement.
{"formula": "C11H4F3NS", "space_group": "P-1", "property": "electric field gradients and quadrupole couplings", "method": {"name": "r²SCAN+rVV10", "program": "dft", "known_error": "In our tests on 74 crystals, 83 quadrupole couplings of various elements lay typically 10% from the measured ones, and within 25% four times in five, though small ones can be far off."}, "notes": ["The gradients are for atoms at rest. Vzz is the tensor's principal value of largest size. A coupling is the size of eQVzz/h, for the isotope's tabulated quadrupole moment Q (Stone, IAEA, INDC(NDS)-0833, 2021). A site's number counts its element's sites in the structure's order.", "Our tests had no ²H, and no ¹⁴N in a molecule. Where water or a CH₃, NH₃ or NH₄ group turns, a measured coupling is an average, and can be far smaller.", "The remaining notes are on the crystal's structure and ground state.", "In a crystal of molecules, the gap in r²SCAN+rVV10 was typically 35 to 45% narrower than by G₀W₀ in our tests."], "caution": "Some of these results are doubtful; see the notes after them.", "values": {"sites": {"C1": {"Vzz_1e21_V_per_m2": 2.97, "asymmetry": 0.03}, "C2": {"Vzz_1e21_V_per_m2": 2.66, "asymmetry": 0.28}, "C3": {"Vzz_1e21_V_per_m2": 2.99, "asymmetry": 0.03}, "C4": {"Vzz_1e21_V_per_m2": -3.03, "asymmetry": 0.97}, "C5": {"Vzz_1e21_V_per_m2": 1.9, "asymmetry": 0.64}, "C6": {"Vzz_1e21_V_per_m2": 0.98, "asymmetry": 0.44}, "C7": {"Vzz_1e21_V_per_m2": 2.79, "asymmetry": 0.34}, "C8": {"Vzz_1e21_V_per_m2": -2.72, "asymmetry": 0.18}, "C9": {"Vzz_1e21_V_per_m2": 3.19, "asymmetry": 0.66}, "C10": {"Vzz_1e21_V_per_m2": -2.13, "asymmetry": 0.33}, "C11": {"Vzz_1e21_V_per_m2": 4.15, "asymmetry": 0.35}, "H1": {"Vzz_1e21_V_per_m2": 2.89, "asymmetry": 0.06, "isotope": "2H", "quadrupole_coupling_size_MHz": 0.2, "highest_NQR_line_MHz": 0.153}, "H2": {"Vzz_1e21_V_per_m2": 2.88, "asymmetry": 0.06, "isotope": "2H", "quadrupole_coupling_size_MHz": 0.199, "highest_NQR_line_MHz": 0.152}, "H3": {"Vzz_1e21_V_per_m2": 2.86, "asymmetry": 0.06, "isotope": "2H", "quadrupole_coupling_size_MHz": 0.198, "highest_NQR_line_MHz": 0.151}, "H4": {"Vzz_1e21_V_per_m2": 2.75, "asymmetry": 0.07, "isotope": "2H", "quadrupole_coupling_size_MHz": 0.19, "highest_NQR_line_MHz": 0.146}, "N": {"Vzz_1e21_V_per_m2": -7.84, "asymmetry": 0.17, "Vzz_axis": "at 57° to its shortest bond (to C)", "isotope": "14N", "quadrupole_coupling_size_MHz": 3.87, "highest_NQR_line_MHz": 3.07}, "S": {"Vzz_1e21_V_per_m2": 19.0, "asymmetry": 0.92, "isotope": "33S", "quadrupole_coupling_size_MHz": 31.9, "highest_NQR_line_MHz": 18.1}, "F1": {"Vzz_1e21_V_per_m2": 26.7, "asymmetry": 0.22}, "F2": {"Vzz_1e21_V_per_m2": 27.3, "asymmetry": 0.18}, "F3": {"Vzz_1e21_V_per_m2": 28.7, "asymmetry": 0.11}}}, "structure": {"cell": {"a": 7.099, "b": 7.868, "c": 9.125, "alpha": 101.14, "beta": 97.84, "gamma": 114.17}, "sites": [["C", "2i", 0.1801, 0.1323, 0.2484], ["C", "2i", 0.1923, 0.2098, 0.4013], ["C", "2i", 0.2099, 0.2455, 0.1449], ["C", "2i", 0.2358, 0.4704, 0.7405], ["C", "2i", 0.2335, 0.404, 0.4517], ["C", "2i", 0.2508, 0.5168, 0.6017], ["C", "2i", 0.2501, 0.4385, 0.1921], ["C", "2i", 0.2605, 0.5151, 0.3451], ["C", "2i", 0.2811, 0.7641, 0.8669], ["C", "2i", 0.2874, 0.7077, 0.6041], ["C", "2i", 0.3034, 0.8341, 0.7396], ["H", "2i", 0.147, -0.0182, 0.2088], ["H", "2i", 0.1708, 0.122, 0.4813], ["H", "2i", 0.2012, 0.1827, 0.026], ["H", "2i", 0.2703, 0.5245, 0.1106], ["N", "2i", 0.2494, 0.5876, 0.8686], ["S", "2i", 0.3054, 0.7532, 0.4276], ["F", "2i", 0.2042, 0.2928, 0.7471], ["F", "2i", 0.2907, 0.8799, 0.9985], ["F", "2i", 0.3368, 0.0157, 0.7469]], "relaxed_in": "r²SCAN+rVV10", "starting_structure": "a measured one from the Crystallography Open Database"}, "ground_state": {"method": "r²SCAN+rVV10", "program": "dft", "energy_above_hull_meV_per_atom": 290, "magnetic_order": "none"}, "notes_on_the_results": {"notes": ["By Löwdin's projections, N's p orbital along the axis of Vzz holds 1.57 electrons, and the two across it 1.18 each on average. These counts move charge from anions to cations, so they compare only between sites with like neighbours, and to about 0.03 electron. In our tests such counts followed large changes of a gradient, but not always those of about 10%.", "Where the asymmetry is near 1, Vzz's sign and axis say little."]}, "run_times": {"this_property": ["r²SCAN+rVV10 single point with electric field gradients (40 atoms, 100 k-points): 29 s on 16 vCPUs (Intel Xeon).", "r²SCAN+rVV10 single point (40 atoms, 100 k-points): 40 s on 16 vCPUs (Intel Xeon).", "Together these used 18 vCPU-minutes."]}}